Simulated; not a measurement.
{"formula": "Bi4O7", "space_group": "P-1", "property": "surface energy and band edges", "of": {"face": "(1 1 0)", "termination": "Bi, with O at 0.83 Å beneath it as cut"}, "method": {"name": "r²SCAN on a slab, with HSE06 for the band edges that are marked so", "program": "dft", "known_error": "In our tests on ten faces, ionisation energies were on average 0.4 eV off in HSE06 and 0.8 in r²SCAN, and up to 1.1 and 1.7 too low (MgO), and seven faces' affinities 0.3 and 0.4 eV off on average, and up to 0.9 and 1.2; the surface energy is untested."}, "notes": ["The cut isn't flat, but goes round some atoms.", "The cut breaks 6.2 Bi–O (2.26 to 2.54 Å) bonds per nm², besides 15.4 Bi–O (2.75 to 3.02 Å) contacts, for the two new faces together.", "The slab is bare and stoichiometric. A learned potential (PET-OMat) chose its cut and starting positions, from which r²SCAN relaxed it, with its middle held. A reconstruction may have been missed.", "The values leave out spin–orbit coupling.", "The remaining notes are on the crystal's structure and ground state.", "The gap in r²SCAN is typically 20 to 30% too narrow, by our tests."], "values": {"surface_energy_J_per_m2": 0.42, "ionisation_energy_eV": 4.94, "electron_affinity_eV": 3.41, "ionisation_energy_hse06_eV": 5.35, "electron_affinity_hse06_eV": 3.16, "gap_at_face_eV": 1.53, "tensile_surface_stress_averaged_over_directions_N_per_m": 0.1, "outer_atoms_move_out_from_slab_middle_A": {"Bi": -0.24}}, "structure": {"cell": {"a": 6.77, "b": 7.01, "c": 7.816, "alpha": 72.7, "beta": 88.79, "gamma": 76.6}, "sites": [["Bi", "1a", 0, 0, 0], ["Bi", "1b", 0, 0, 0.5], ["Bi", "2i", 0.2635, 0.4889, 0.3809], ["Bi", "2i", 0.2737, 0.5203, 0.8749], ["Bi", "2i", 0.4842, 0.0067, 0.7586], ["O", "2i", 0.1115, 0.9113, 0.7733], ["O", "2i", 0.102, 0.6819, 0.535], ["O", "2i", 0.1068, 0.6836, 0.1302], ["O", "2i", 0.2859, 0.0462, 0.4371], ["O", "2i", 0.2842, 0.0677, 0.0237], ["O", "2i", 0.4758, 0.376, 0.6905], ["O", "2i", 0.4739, 0.3386, 0.132]], "relaxed_in": "r²SCAN", "starting_structure": "a measured one from the Crystallography Open Database", "slab": {"atoms": 66, "thickness_A": 15.9, "surface_cell": {"a": 7.82, "b": 8.54, "gamma": 103.1}}}, "ground_state": {"method": "r²SCAN", "program": "dft", "energy_above_hull_meV_per_atom": 0, "magnetic_order": "none"}, "notes_on_the_results": {"notes": ["Another cut of this face gives 0.5 J/m²."]}, "run_times": {"this_property": ["The learned potential PET-OMat, first guess at the structure, which DFT may not use (22 atoms): 10 s on 4 vCPUs (AMD EPYC).", "The learned potential PET-OMat, screening and relaxations of candidate slabs, 4 runs: from 2.2 min (at most 128 atoms, 1 face) to 8.1 min (at most 128 atoms, 15 faces) on 16 vCPUs, summing to 19 min.", "r²SCAN relaxation in a fixed cell, 12 runs (cell with vacuum): from 2.3 min (66 atoms, 6 k-points, 7 steps) to 33 min (88 atoms, 6 k-points, 23 steps) on 16 vCPUs, summing to 2.1 h.", "r²SCAN single point, 26 runs: from 7 s (22 atoms, 45 k-points) to 22 min (66 atoms, 64 k-points, cell with vacuum) on 16 vCPUs, summing to 76 min.", "r²SCAN single point, 3 runs: from 12 s (22 atoms, 36 k-points) to 86 s (44 atoms, 4 k-points, cell with vacuum) on 4 vCPUs, summing to 2.1 min.", "r²SCAN single point (132 atoms, 32 k-points, cell with vacuum): 20 min on 32 vCPUs (AMD EPYC).", "r²SCAN single point with band energies, 5 runs (66 atoms, bands at 20 k-points, cell with vacuum): from 2.0 min (9 k-points) to 25 min (64 k-points) on 16 vCPUs, summing to 40 min.", "r²SCAN single point with band energies, 2 runs (22 atoms, bands at 1 k-point): 16 s (3×3×3 k-mesh) and 22 s (36 k-points) on 4 vCPUs (AMD EPYC).", "HSE06 single point with band energies (22 atoms, 36 k-points, bands at 5 k-points): 4.7 min on 16 vCPUs (Intel Xeon).", "HSE06 single point, 4 runs (44 atoms, cell with vacuum): from 8.4 min to 13 min (both of those: 4 k-points) on 16 vCPUs (AMD EPYC), summing to 46 min.", "Together these used 93 vCPU-hours.", "These runs were for 7 cuts of its faces together."]}}